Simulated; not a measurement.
{"conductor": "Ru (hcp)", "boundary": "(10-11)[1-210] symmetric tilt boundary", "disorientation_deg": 58, "guest": "O", "series": ["The resistance that guests add to the (10-11)[1-210] symmetric tilt boundary of Ru (hcp)", "The resistance that O adds to conductors' grain boundaries"], "method": "Landauer transmission at zero bias between two semi-infinite perfect crystals, from plane-wave PAW DFT in our DFT code, in r²SCAN, PBEsol and LAK (the meta-GGA of Lebeda, Aschebrock and Kümmel), all on one structure. The junction's potential comes from a slab of 47 atoms, with about 15 Å or more of each crystal, k-points that span 38 Å or more, a Gaussian smearing of 0.1 eV and no search for lower electronic states. Each crystal's potential comes from a bulk run of its own. The plane waves fade out smoothly around 540 eV in r²SCAN, 510 eV in PBEsol and 570 eV in LAK. The conductance per area, G, is averaged over the electrons' energies at 300 K, with the atoms at rest, and is summed over 1,293 inequivalent k-points in r²SCAN, which the program refined. With G₁ and G₂ the perfect crystals' ballistic conductances, the specific resistance is 1/G − (1/G₁ + 1/G₂)/2, a formula that takes the arriving electrons' directions to be randomised. 1 fΩ m² is 10⁻¹⁵ Ω m². Those sizes and methods are of the cell with 7.6 guests per nm². The clean boundary has the same cutoffs, in its own repeat.", "structure_found_by": "The clean boundary is flat, ordered and at 0 K. 1,969 trials on interatomic potentials, ranked by the learned potential PET-MAD, proposed its forms. r²SCAN relaxed the best in a periodic bicrystal, whose boundaries are about 14 Å apart, and this is the lowest that ended soundly, or the simplest that ties with it. It was then set between two perfect crystals at r²SCAN's lattice, which were held at the offset of that bicrystal's grains, and r²SCAN relaxed the 19 Å between them again, in a slab with about 7 Å or more of each. At 1.52 guests per nm², a learned potential proposed the guest's sites, r²SCAN relaxed 15 of them, and the lowest sound one was taken. Each denser cell starts from that site in a smaller repeat, with no new search, so it needn't be the lowest form at its coverage, and whether it would form wasn't calculated. Every cell was relaxed as a bicrystal with guests at one of its two boundaries, whose grains could part and slide, and then between perfect crystals as the clean one was. The guests are an ordered array, and not a random one. The dilute guest had no moment over 0.1 μB, so no cell has spin.", "tests": "On 15 ordered grain boundaries in 11 conductors, 25 Å of each crystal in the slab changed the resistance by at most 0.5%. Relaxing a region about 10 Å thicker around each of those boundaries changed its resistance by at most 2%. As a second code, SIESTA with TBtrans repeated 200 of our smaller ordered boundaries in PBEsol, on the same structures and by the same formula. Of those, 95 had a guest, and 183 were drawn at random. It gave no result on 2 more. Our DFT code's whole resistance differed from SIESTA's by a median 1.3%, and by at most 20%. In seven null tests, in which the guest was the host's own atom in a shaken supercell, the resistance came within 1.5% of the clean boundary's, and our margin for a real change is twice that. Without the refined run, what the guests add in the main method moved by a median 0.2% of the clean boundary's resistance, and by at most 3%, in 51 cells of 19 cases. A null test at copper's coherent twin was then 3.6% off, so without that run the margin is 7% at a boundary that reflects under a tenth.", "lab_check": "We found no usable measurement of what a known amount of an impurity adds to a boundary's resistance. On elemental metals' clean boundaries this method missed its lab check, as in earlier studies, since real polycrystals resisted up to several times as much.", "the_dilute_site": {"about": "In r²SCAN, PBEsol and RPBE, on r²SCAN's structures, scaled to each method's lattice, at a fixed length and at 0 K. A negative energy favours the boundary over the guest's lowest site in the bulk. In 20 tests, twice the area moved such an energy by about 0.04 eV on average (3 to 6% of the mean size), and by 0.2 eV at most. The lab check above isn't of these energies.", "sort": "an added atom", "distance_from_the_boundary's_plane_A": 1.03, "segregation_energy_eV": {"r²SCAN": -0.85, "PBEsol": -0.88, "RPBE": -0.77}}, "by_coverage": [{"guests_per_nm2": 1.52, "guests'_spacing_along_their_rows_and_between_those_A": [8.3, 7.9], "doubts": ["Some of these results are doubtful; see the notes after them."], "results": {"r²SCAN": {"specific_resistance_fOhm_m2": 0.431, "conductance_per_fOhm_m2": 0.9558, "perfect_crystal's_ballistic_conductance_per_fOhm_m2": 1.63, "percent_of_channels_reflected": 41.2, "program's_estimate_of_the_k_sum's_error_in_the_conductance_percent": 0.8}, "PBEsol": {"specific_resistance_fOhm_m2": 0.432, "conductance_per_fOhm_m2": 0.9519, "perfect_crystal's_ballistic_conductance_per_fOhm_m2": 1.62, "percent_of_channels_reflected": 41.1, "program's_estimate_of_the_k_sum's_error_in_the_conductance_percent": 0.9}, "LAK": {"specific_resistance_fOhm_m2": 0.434, "conductance_per_fOhm_m2": 0.9543, "perfect_crystal's_ballistic_conductance_per_fOhm_m2": 1.63, "percent_of_channels_reflected": 41.4, "program's_estimate_of_the_k_sum's_error_in_the_conductance_percent": 0.9}}, "clean_boundary's_specific_resistance_fOhm_m2": {"r²SCAN": 0.284, "PBEsol": 0.284, "LAK": 0.288}, "added_resistance_fOhm_m2": {"r²SCAN": 0.146, "PBEsol": 0.148, "LAK": 0.146}, "added_as_percent_of_the_clean": {"r²SCAN": 51, "PBEsol": 52, "LAK": 51}, "agreement": "All 3 methods with a value have it raise the resistance, by 51% to 52%.", "in_r²SCAN": {"guest's_neighbours_within_1.25_times_its_shortest_bonds_A": {"Ru": [1.92, 1.96, 1.96, 1.96]}, "widening_over_the_clean_boundary_A": 0.09, "grains'_slide_from_the_start_A": 0.02, "largest_change_in_a_distance_under_3.5_A_from_the_start_A": 0.01, "guest's_Bader_charge_e": -0.99}, "notes_on_the_results": {"doubts": ["In r²SCAN and PBEsol and LAK this cell or the clean one lacks the second, refined self-consistent run, so their difference is less sure."]}}, {"guests_per_nm2": 2.53, "guests'_spacing_along_their_rows_and_between_those_A": [6.3, 6.2], "doubts": ["Some of these results are doubtful; see the notes after them."], "results": {"r²SCAN": {"specific_resistance_fOhm_m2": 0.514, "conductance_per_fOhm_m2": 0.8857, "perfect_crystal's_ballistic_conductance_per_fOhm_m2": 1.63, "percent_of_channels_reflected": 45.5, "program's_estimate_of_the_k_sum's_error_in_the_conductance_percent": 0.8}, "PBEsol": {"specific_resistance_fOhm_m2": 0.518, "conductance_per_fOhm_m2": 0.8803, "perfect_crystal's_ballistic_conductance_per_fOhm_m2": 1.62, "percent_of_channels_reflected": 45.6, "program's_estimate_of_the_k_sum's_error_in_the_conductance_percent": 0.8}, "LAK": {"specific_resistance_fOhm_m2": 0.514, "conductance_per_fOhm_m2": 0.8866, "perfect_crystal's_ballistic_conductance_per_fOhm_m2": 1.63, "percent_of_channels_reflected": 45.6, "program's_estimate_of_the_k_sum's_error_in_the_conductance_percent": 0.8}}, "clean_boundary's_specific_resistance_fOhm_m2": {"r²SCAN": 0.284, "PBEsol": 0.284, "LAK": 0.288}, "added_resistance_fOhm_m2": {"r²SCAN": 0.229, "PBEsol": 0.234, "LAK": 0.226}, "added_as_percent_of_the_clean": {"r²SCAN": 81, "PBEsol": 83, "LAK": 79}, "agreement": "All 3 methods with a value have it raise the resistance, by 79% to 83%.", "in_r²SCAN": {"guest's_neighbours_within_1.25_times_its_shortest_bonds_A": {"Ru": [1.92, 1.95, 1.96, 1.96]}, "widening_over_the_clean_boundary_A": 0.14, "grains'_slide_from_the_start_A": 0.09, "largest_change_in_a_distance_under_3.5_A_from_the_start_A": 0.16, "guest's_Bader_charge_e": -0.98}, "notes_on_the_results": {"doubts": ["In r²SCAN and PBEsol and LAK this cell or the clean one lacks the second, refined self-consistent run, so their difference is less sure."]}}, {"guests_per_nm2": 7.6, "guests'_spacing_along_their_rows_and_between_those_A": [2.7, 4.9], "doubts": ["Some of these results are doubtful; see the notes after them."], "results": {"r²SCAN": {"specific_resistance_fOhm_m2": 0.574, "conductance_per_fOhm_m2": 0.8399, "perfect_crystal's_ballistic_conductance_per_fOhm_m2": 1.62, "percent_of_channels_reflected": 48.2, "program's_estimate_of_the_k_sum's_error_in_the_conductance_percent": 0.7}, "PBEsol": {"specific_resistance_fOhm_m2": 0.566, "conductance_per_fOhm_m2": 0.8438, "perfect_crystal's_ballistic_conductance_per_fOhm_m2": 1.62, "percent_of_channels_reflected": 47.8, "program's_estimate_of_the_k_sum's_error_in_the_conductance_percent": 0.7}, "LAK": {"specific_resistance_fOhm_m2": 0.59, "conductance_per_fOhm_m2": 0.8297, "perfect_crystal's_ballistic_conductance_per_fOhm_m2": 1.63, "percent_of_channels_reflected": 49.0, "program's_estimate_of_the_k_sum's_error_in_the_conductance_percent": 0.7}}, "clean_boundary's_specific_resistance_fOhm_m2": {"r²SCAN": 0.284, "PBEsol": 0.284, "LAK": 0.288}, "added_resistance_fOhm_m2": {"r²SCAN": 0.29, "PBEsol": 0.282, "LAK": 0.302}, "added_as_percent_of_the_clean": {"r²SCAN": 102, "PBEsol": 100, "LAK": 105}, "agreement": "All 3 methods with a value have it raise the resistance, by 100% to 105%.", "in_r²SCAN": {"guest's_neighbours_within_1.25_times_its_shortest_bonds_A": {"Ru": [1.97, 1.98, 2.06, 2.06]}, "widening_over_the_clean_boundary_A": 0.57, "grains'_slide_from_the_start_A": 0.13, "largest_change_in_a_distance_under_3.5_A_from_the_start_A": 0.29, "guest's_Bader_charge_e": -0.98}, "notes_on_the_results": {"doubts": ["In r²SCAN and PBEsol and LAK this cell or the clean one lacks the second, refined self-consistent run, so their difference is less sure."]}}], "the_boundary": {"about": "In r²SCAN, for the clean boundary in the periodic bicrystal. A bond joins atoms within 3.24 Å. An atom is disturbed if its neighbours lie, as a root mean square, over a tenth of the shortest bond from their places in either grain.", "lattice_constants_A": [2.704, 2.704, 4.262], "energy_J_m2": 0.591, "excess_volume_A3_per_A2": 0.06, "repeat's_area_A2": 13.2, "the_boundary's_plane_is": "a mirror", "disturbed_atoms_per_nm2": 15.2, "net_bonds_missing_per_nm2": 0.0, "shortest_distances_A": {"bicrystal": {"Ru–Ru": 2.53}, "bulk": {"Ru–Ru": 2.64}}}, "structure_at_7.6_guests_per_nm2": {"guest's_place_among_the_atoms_between_counted_from_0": 8, "repeat_in_the_plane_A": [[2.7041, 0.0, 0.0], [-1.352, 4.8633, 0.0]], "lower_crystal": {"fills_the_heights_below_A": 5.142, "vectors_A": [[-2.7041, 0.0, 0.0], [-1.3521, -4.8633, 0.0], [1.352, 1.1277, 2.0524]], "atoms_A": [["Ru", -2.031, 5.618, 6.339], ["Ru", -0.679, 4.126, 8.05]]}, "atoms_between_A": [["Ru", 0.673, 3.0, 5.995], ["Ru", 2.025, 0.755, 6.34], ["Ru", -0.679, 4.135, 8.038], ["Ru", 0.673, 1.892, 8.4], ["Ru", 2.025, 0.383, 10.11], ["Ru", -0.679, 3.021, 10.428], ["Ru", 0.673, 1.454, 12.128], ["Ru", 0.673, 4.222, 12.542], ["O", 0.673, 2.624, 13.716], ["Ru", 0.673, 0.221, 14.748], ["Ru", -0.679, 2.494, 15.265], ["Ru", 0.673, 4.06, 16.88], ["Ru", 0.673, 1.407, 17.23], ["Ru", -0.679, 2.886, 18.953], ["Ru", 2.025, 0.253, 19.298], ["Ru", 0.673, 1.757, 20.997], ["Ru", -0.679, 4.005, 21.338], ["Ru", 2.025, 0.627, 23.049], ["Ru", 0.673, 2.871, 23.396]], "upper_crystal": {"fills_the_heights_above_A": 24.247, "vectors_A": [[2.7041, 0.0, 0.0], [1.3521, 4.8633, 0.0], [-1.352, -1.1277, 2.0524]], "atoms_A": [["Ru", -0.679, 3.996, 21.34], ["Ru", -2.031, 5.488, 23.05]]}}, "run_times": ["r²SCAN relaxation between two leads, in our DFT code, 2 runs (30 to 31 atoms): 27 to 75 s each on 16 vCPUs (AMD EPYC).", "r²SCAN relaxation of a bicrystal and its third vector, in our DFT code, 4 runs (84 to 141 atoms): 9 to 20 s each on one H200.", "r²SCAN relaxation between two leads, in our DFT code, 2 runs (91 to 151 atoms): 16 to 23 s each on one H200.", "r²SCAN transmission in our DFT code, 2 runs (139 to 231 atoms): 3,264 to 10,825 s each on 32 vCPUs (Intel Xeon).", "PBEsol transmission in our DFT code, 2 runs (139 to 231 atoms): 1,385 to 7,630 s each on 32 vCPUs (AMD EPYC, Intel Xeon).", "LAK transmission in our DFT code, in which at least one calculation stopped for want of memory (231 atoms): 454 s on 32 vCPUs (AMD EPYC).", "LAK transmission in our DFT code (231 atoms): 291 s on one H100.", "r²SCAN transmission in our DFT code, 2 runs (46 to 47 atoms): 1,668 to 2,187 s each on 16 vCPUs (Intel Xeon).", "PBEsol transmission in our DFT code, 2 runs (46 to 47 atoms): 437 to 1,007 s each on 16 vCPUs (AMD EPYC, Intel Xeon).", "LAK transmission in our DFT code, 2 runs (46 to 47 atoms): 641 to 766 s each on 16 vCPUs (AMD EPYC, Intel Xeon).", "LAK transmission in our DFT code (139 atoms): 1,986 s on 32 vCPUs (Intel Xeon).", "r²SCAN relaxation of a bicrystal and its third vector, in our DFT code, 2 runs (28 to 29 atoms): 28 to 69 s each on 16 vCPUs (AMD EPYC)."]}